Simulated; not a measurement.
{"formula": "KAgThCl6", "space_group": "P-31c", "property": "relaxed structure and formation energy", "method": {"name": "r²SCAN+rVV10", "program": "our DFT code"}, "notes": ["A learned potential took the relaxation's first steps, and DFT finished it. No distortion of lower symmetry was looked for, except any that an order of spins or orbitals brings, so the crystal may be unstable against one.", "The values with spin–orbit coupling rest on a further run, with no atom moved. All the others leave it out. In our tests on ThN and ThTe, the coupling raised the formation energy by 0.01 eV per atom in our DFT code, but by 0.06 and 0.03 in VASP.", "The hull is built from a list of measured and predicted phases of these elements, in the same method. Most of those were relaxed by a learned potential and then loosely by DFT, which in a few left the potential's cell as it was.", "In our tests the cohesive energies of 22 transition metals missed by 0.4 eV per atom on average, and a compound carries its elements' errors in proportion.", "In our tests the cohesive energies of Th to Cm missed by up to 1 eV per atom.", "The formation energy is relative to bcc K, fcc Ag, fcc Th and Cl₂ molecules.", "Thorium has no stable isotope, so this crystal is radioactive.", "r²SCAN+rVV10 puts Cu's and Ag's filled d levels too high, so such a compound's gap is typically 1 to 2 eV too narrow, and can close.", "With spin–orbit coupling a gap in r²SCAN+rVV10 is usually too narrow, so it needn't be nearer the real one than the gap without."], "structure": {"cell": {"a": 6.924, "c": 13.475}, "sites": [["K", "2b", 0, 0, 0], ["Ag", "2c", "1/3", "2/3", 0.25], ["Th", "2d", "2/3", "1/3", 0.25], ["Cl", "12i", 0.0058, 0.3624, 0.6335]], "relaxed_in": "r²SCAN+rVV10", "before_relaxation": {"source": "a calculated one from the Alexandria database", "space_group": "P-31c", "cell": {"a": 7.054, "c": 14.114}, "sites": [["K", "2b", 0, 0, 0], ["Ag", "2c", "1/3", "2/3", 0.25], ["Th", "2d", "2/3", "1/3", 0.25], ["Cl", "12i", 0.0116, 0.3651, 0.6389]]}}, "values": {"formation_energy_eV_per_atom": -2.068, "energy_above_hull_meV_per_atom": 63, "cohesive_energy_eV_per_atom": 4.1, "band_gap_eV": 3.94, "gap_is_direct": true, "least_direct_gap_eV": 3.94, "density_g_per_cm3": 3.51, "volume_Å3_per_atom": 31.08, "magnetic_order": "none", "formation_energy_with_spin_orbit_eV_per_atom": -2.067, "band_gap_with_spin_orbit_eV": 3.82, "least_direct_gap_with_spin_orbit_eV": 3.82, "dimensions_of_bonding": 3, "is_polar": false, "nearest_neighbours_Å": {"Th–Cl": 2.7, "Ag–Cl": 2.75, "K–Cl": 3.07}, "neighbours": {"K": "6 Cl at 3.07 Å [KCl₆ octahedron]", "Ag": "6 Cl at 2.75 Å [AgCl₆ octahedron, angles 84 to 95°]", "Th": "6 Cl at 2.70 Å [ThCl₆ octahedron, angles 86 to 95°]", "Cl": "1 Th at 2.70 Å, 1 Ag at 2.75 Å and 1 K at 3.07 Å"}, "shortest_distances_of_other_pairs_Å": {"Ag–Th": 4.0}, "lowest_mixture_of_other_formulas": [{"formula": "KThCl5", "space_group": "C2/c", "share_of_atoms": 0.778, "formation_energy_eV_per_atom": -2.548, "structure_is_from": "our own calculations"}, {"formula": "AgCl", "space_group": "Fm-3m", "share_of_atoms": 0.222, "formation_energy_eV_per_atom": -0.673, "structure_is_from": "the Materials Project"}], "energy_above_that_mixture_meV_per_atom": 63}, "notes_on_the_results": {"notes": ["Through its 6 Cl, Ag shares edges with 3 Th. Through its 6 Cl, Th shares edges with 3 Ag. That count leaves out K.", "Another structure of this formula, one from our own calculations in space group P-3, lies 55 meV per atom below the crystal. That structure has a formation energy of −2.123 eV per atom and 24.5 Å³ per atom, and is listed with 18 atoms in its primitive cell. On its own mesh of k-points, that structure's gap is 3.6 eV in r²SCAN+rVV10.", "No moments survive from a start with parallel spins.", "The band gap is direct, at a point near k = (0.67, −0.33, 0.38). The conduction bands are as low at M, to within 0.01 eV. Here k is in the reciprocal axes of the conventional cell."], "on_the_method": {"known_error": "On compounds with a large volume per atom in our tests, it missed measured formation enthalpies by 0.06 eV per atom and volumes by 1.7% on average. Its competing phases and elements may have used any of our builds. Put on one zero, their energies agreed within 0.13 meV per atom in nine of ten, but about one magnetic run in fifty ended in another state."}}, "run_times": {"relaxation_and_ground_state": ["The learned potential PET-MAD, first guess at the structure, which DFT may not use (18 atoms): 14 s on 4 vCPUs (AMD EPYC).", "Our DFT code, r²SCAN+rVV10 single point (18 atoms, 32 k-points, spin-polarised): 8 s on 16 vCPUs (AMD EPYC).", "Our DFT code, r²SCAN+rVV10 single point, 2 runs (18 atoms): 13 s (12 k-points) and 25 s (75 k-points) on 4 vCPUs (Intel Xeon).", "Our DFT code, r²SCAN+rVV10 relaxation (18 atoms, 32 k-points, 6 steps): 10 s on 16 vCPUs (AMD EPYC).", "Our DFT code, r²SCAN+rVV10 single point with band energies (18 atoms, 32 k-points, bands at 29 k-points): 15 s on 16 vCPUs (Intel Xeon).", "Our DFT code, r²SCAN+rVV10 single point with band energies (18 atoms, 32 k-points, bands at 8 k-points): 25 s on 4 vCPUs (Intel Xeon).", "Our DFT code, r²SCAN+rVV10+SOC single point with band energies, 2 runs (18 atoms, 12 k-points): 20 s (bands at 9 k-points) and 32 s (with a search for the band edges over many further k-points) on 16 vCPUs (Intel Xeon).", "Together these used 28 vCPU-minutes."]}}